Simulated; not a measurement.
{"formula": "NaGaThCl6", "space_group": "P4_2nm", "property": "orbital make-up of the electronic states", "method": {"name": "r²SCAN+rVV10, with Löwdin's projections of the states", "program": "our DFT code", "known_error": "In our tests on 61 crystals, our DFT code and VASP agreed within 0.05 eV on a centre and 1 point on a share nine times in ten, but another choice of orbitals often changes a share by 10 to 60% of itself, and typically moves a centre by 0.1 eV, or by 0.3 for an early metal's d and 0.7 for a metal's p."}, "notes": ["Our DFT code projects the states on free atoms' orbitals, made orthogonal by Löwdin's method, and our own script averages over energy, so counts and shares are approximate.", "A shell's centre is the mean energy of the middle 80% of its filled states, over all its element's atoms, and its marks are the means around their 10% and 90% points. Its count includes its share of the bonds, so a formally empty shell has one too.", "Energies are from the valence-band top, and states are counted down to −12 eV, or −17 for Ga 4s, Ga 4p, Th 6d and Cl 3p. A shell may have gaps between its marks, so its centre is a mean and needn't be a level. Weight in a distant band can pull a mark far out, and the centre too.", "The shares of the highest filled and the lowest empty state are means over any states that are degenerate with them. Those within 0.3 eV can differ, since a flatter band nearby can outweigh that state.", "In reality the 5f states of Th are much changed by spin–orbit coupling and by correlation, which are left out, so their figures are only a rough guide.", "The rest of the states lies in shells that aren't named, such as most elements' outer s, or in no orbital, as between the atoms. Most metals' empty p shells aren't projected on, so their neighbours' counts and shares take in part of that weight.", "The d shell of Th is wide enough to take in part of the neighbours' states, so its weight in the filled states can be too high.", "The f shell of Th is empty in the free atom, so its count is mixed in from other states, and its weight in the filled states depends much on the projection.", "r²SCAN puts the empty f levels of Th too low, so their share of the lowest empty states can be too high.", "These states are calculated without spin–orbit coupling, which would split Th 5f and Th 6d.", "The remaining notes are on the crystal's structure and ground state.", "The gap of a halide in r²SCAN+rVV10 is typically 25 to 35% too narrow, by our tests."], "structure": {"cell": {"a": 6.562, "c": 12.738}, "sites": [["Na", "2a", 0, 0, 0], ["Ga", "2a", 0, 0, 0.3319], ["Th", "2a", 0, 0, 0.6666], ["Cl", "4c", 0.1885, 0.1885, 0.8277], ["Cl", "4c", 0.2005, 0.2005, 0.5142], ["Cl", "4c", 0.2099, 0.2099, 0.1578]], "relaxed_in": "r²SCAN+rVV10", "starting_structure": "a calculated one from the Alexandria database"}, "values": {"filled_shells": {"Ga 4s": {"electrons_per_atom": 1.9, "centre_eV": -2.25, "lower_mark_eV": -4.7, "upper_mark_eV": -0.1}, "Ga 4p": {"electrons_per_atom": 0.8, "centre_eV": null, "lower_mark_eV": null, "upper_mark_eV": -2.3}, "Th 6d": {"electrons_per_atom": 2.0, "centre_eV": null, "lower_mark_eV": null, "upper_mark_eV": -2.3}, "Th 5f": {"electrons_per_atom": 0.6, "centre_eV": -2.22, "lower_mark_eV": -2.8, "upper_mark_eV": -1.3}, "Cl 3p": {"electrons_per_atom": 5.4, "centre_eV": -2.48, "lower_mark_eV": -3.7, "upper_mark_eV": -1.7}}, "shares_within_0.3_eV_of_the_valence_band_top_percent": {"Ga 4s": 49, "Cl 3p": 42, "Th 6d": 3, "Th 5f": 2, "the rest": 3}, "shares_within_0.3_eV_of_the_conduction_band_bottom_percent": {"Th 5f": 93, "Ga 4p": 2, "Cl 3p": 2, "Th 6d": 1, "the rest": 2}, "shares_of_the_highest_filled_state_percent": {"Ga 4s": 48, "Cl 3p": 44, "Th 6d": 3, "Th 5f": 3, "the rest": 2}, "shares_of_the_lowest_empty_state_percent": {"Th 5f": 97, "Ga 4p": 1, "the rest": 2}}, "ground_state": {"method": "r²SCAN+rVV10", "program": "our DFT code", "energy_above_hull_meV_per_atom": 102, "magnetic_order": "none"}, "notes_on_the_results": {"notes": ["Part of Ga 4p lies far down, among the s bands, which pull its lower mark down to −14.5 eV, and can pull its centre too, which comes out at −4.84 eV, so neither is given as a value.", "Part of Th 6d lies far down, among the s bands, which pull its lower mark down to −14.8 eV, and can pull its centre too, which comes out at −4.96 eV, so neither is given as a value."]}, "run_times": {"this_property": ["Our DFT code, r²SCAN+rVV10 single point with density of states (18 atoms, 48 k-points, 405-point k-mesh for the density of states): 58 s on 16 vCPUs (Intel Xeon)."]}}